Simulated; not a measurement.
{"formula": "C14H30CoN2O16", "space_group": "P-1", "property": "orbital make-up of the electronic states", "method": {"name": "r²SCAN+U+rVV10 (U = 2.3 eV on Co), with Löwdin's projections of the states", "program": "our DFT code", "known_error": "In our tests on eleven compounds of Cr to Ni, VASP's U, which acts on other orbitals than our DFT code's, gave the d states 1 to 9 points more of the valence edge, in one made the lowest empty state another band's, and moved the d states' centre up by up to 0.4 eV and the anion's p down by up to 0.6 in the five where those were compared, while another choice of orbitals often changes a share by 10 to 60% of itself."}, "notes": ["Our DFT code projects the states on free atoms' orbitals, made orthogonal by Löwdin's method, and our own script averages over energy, so counts and shares are approximate.", "A shell's centre is the mean energy of the middle 80% of its filled states, over all its element's atoms, and its marks are the means around their 10% and 90% points. Its count includes its share of the bonds, so a formally empty shell has one too.", "Energies are from the valence-band top, and states are counted down to −12 eV. A shell may have gaps between its marks, so its centre is a mean and needn't be a level. Weight in a distant band can pull a mark far out, and the centre too.", "The U lowers the filled states of the shell that it acts on and raises the empty ones, so these figures depend on its size.", "The shares of the highest filled and the lowest empty state are means over any states that are degenerate with them. Those within 0.3 eV can differ, since a flatter band nearby can outweigh that state.", "The rest of the states lies in shells that aren't named, such as most elements' outer s, or in no orbital, as between the atoms. Most metals' empty p shells aren't projected on, so their neighbours' counts and shares take in part of that weight.", "The remaining notes are on the crystal's structure and ground state.", "In our tests on oxides, the gap in r²SCAN with a U missed measured ones by 0.5 eV on average, and was about as often too wide as too narrow.", "r²SCAN+U+rVV10 can choose the wrong magnetic order, or give one to a crystal that really has none."], "caution": "Some of these results are doubtful; see the notes after them.", "values": {"filled_shells": {"N 2p": {"electrons_per_atom": 3.7, "centre_eV": -7.44, "lower_mark_eV": -10.9, "upper_mark_eV": -3.4}, "H 1s": {"electrons_per_atom": 0.5, "centre_eV": -6.58, "lower_mark_eV": -9.6, "upper_mark_eV": -3.7}, "Co 3d": {"electrons_per_atom": 7.2, "centre_eV": -1.97, "lower_mark_eV": -4.9, "upper_mark_eV": -0.1}, "C 2p": {"electrons_per_atom": 2.6, "centre_eV": -5.51, "lower_mark_eV": -10.0, "upper_mark_eV": -1.8}, "O 2p": {"electrons_per_atom": 4.9, "centre_eV": -3.76, "lower_mark_eV": -7.8, "upper_mark_eV": -1.0}}, "shares_within_0.3_eV_of_the_valence_band_top_percent": {"Co 3d": 62, "O 2p": 32, "C 2p": 5, "the rest": 2}, "shares_within_0.3_eV_of_the_conduction_band_bottom_percent": {"C 2p": 74, "O 2p": 20, "H 1s": 1, "Co 3d": 1, "the rest": 4}, "shares_of_the_highest_filled_state_percent": {"Co 3d": 76, "O 2p": 21, "C 2p": 2, "the rest": 1}, "shares_of_the_lowest_empty_state_percent": {"C 2p": 73, "O 2p": 20, "Co 3d": 2, "H 1s": 1, "the rest": 4}, "other_spins_edge_below_the_valence_band_top_eV": 0.08, "other_spins_edge_above_the_conduction_band_bottom_eV": 0.03, "top_and_bottom_have_opposite_spins": false}, "structure": {"cell": {"a": 6.631, "b": 8.567, "c": 9.851, "alpha": 103.53, "beta": 100.2, "gamma": 105.62}, "sites": [["N", "2i", 0.1739, 0.0521, 0.6289], ["H", "2i", -0.0082, 0.1915, 0.7241], ["H", "2i", -0.0126, 0.4636, 0.8991], ["H", "2i", 0.0806, 0.251, 0.5796], ["H", "2i", 0.1266, 0.9638, 0.6829], ["H", "2i", 0.2054, 0.2801, 0.9508], ["H", "2i", 0.2899, 0.8525, 0.0027], ["H", "2i", 0.219, 0.5483, 0.8875], ["H", "2i", 0.2714, 0.0786, 0.4425], ["H", "2i", 0.3148, 0.9056, 0.4978], ["H", "2i", 0.3524, 0.9946, 0.1574], ["H", "2i", 0.3299, 0.7651, 0.1964], ["H", "2i", 0.3264, 0.1384, 0.6897], ["H", "2i", 0.382, 0.5701, 0.4906], ["H", "2i", 0.3661, 0.6122, 0.2497], ["H", "2i", 0.3779, 0.2117, 0.0218], ["Co", "1a", 0, 0, 0], ["C", "2i", 0.0125, 0.1429, 0.6172], ["C", "2i", 0.055, 0.4152, 0.3795], ["C", "2i", 0.1249, 0.3201, 0.2576], ["C", "2i", 0.1627, 0.6235, 0.6162], ["C", "2i", 0.2008, 0.9745, 0.4839], ["C", "2i", 0.2141, 0.5396, 0.4949], ["C", "2i", 0.3452, 0.7503, 0.7392], ["O", "2i", 0.0228, 0.161, 0.2067], ["O", "2i", 0.1293, 0.451, 0.9108], ["O", "2i", 0.2318, 0.8976, 0.0828], ["O", "2i", 0.2408, 0.1752, 0.9472], ["O", "2i", 0.2772, 0.4002, 0.2171], ["O", "2i", 0.3599, 0.7311, 0.864], ["O", "2i", 0.4127, 0.7373, 0.2735], ["O", "2i", 0.4742, 0.8654, 0.7093]], "relaxed_in": "r²SCAN+U+rVV10 (U = 2.3 eV on Co)", "starting_structure": "a measured one from the Crystallography Open Database"}, "ground_state": {"method": "r²SCAN+U+rVV10", "program": "our DFT code", "energy_above_hull_meV_per_atom": 98, "magnetic_order": "ferromagnetic", "kind_of_order_is_decided_in_this_method": false}, "notes_on_the_results": {"notes": ["What a shell has below the lowest energy that is counted, as in the 2s bands of N, O and F, is left out, so its count can be short. That limit may run through a band here, so the marks and centres of N 2p may depend on it.", "The remaining notes are on the crystal's structure and ground state.", "Its volume ends 5% smaller and its cell's b ends 6% shorter than in the measured structure from which it began. The calculation leaves out thermal and zero-point expansion.", "The lowest calculated mixture of competing phases rests on the fitted energy of Co, with which that metal's compounds are usually off by 0.1 eV for each of its atoms, and seldom by over 0.3. Alloys and other metal-rich compounds of Co are left out in r²SCAN+U+rVV10, and one of them might lower the mixture.", "The magnetic order is undecided, since the lowest states are too close to rank with confidence.", "The electrons with a U may settle in several states, and this is the lowest that a search found in this cell."]}, "run_times": {"this_property": ["Our DFT code, r²SCAN+U+rVV10 single point with density of states (63 atoms, 48 k-points, 378-point k-mesh for the density of states, spin-polarised): 4.8 min on 16 vCPUs (AMD EPYC)."]}}